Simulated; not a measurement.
{"formula": "La3PdAl3Ge2", "space_group": "P-62m", "property": "surface energy and work function", "of": {"face": "(1 1 -2 0)", "terminations": ["Al, with 2 La at 0.11 Å beneath it as cut", "2 Al, with PdGe2 at 0.81 Å beneath it as cut"]}, "method": {"name": "r²SCAN on a slab", "program": "dft", "known_error": "In our r²SCAN tests, work functions were 0.2 eV too low on average and up to 0.7 (37 faces of 16 crystals), and five elements' mean surface energies within 21% of measurement; compounds' are untested."}, "notes": ["The surface stress is rough: in our test on one face of a metal, it went from 0.8 to 1.9 N/m with the mesh and the thickness.", "The slab's two sides differ, so its energy and stress are their means, and any pair of numbers is in the order of the terminations.", "The slab is bare and stoichiometric. A learned potential (PET-OMat) chose its cut and starting positions, from which r²SCAN relaxed it, with its middle held. A reconstruction may have been missed, and no other thickness was tried."], "structure": {"cell": {"a": 7.316, "c": 4.437}, "sites": [["La", "3f", 0.4126, 0, 0], ["Pd", "1a", 0, 0, 0], ["Al", "3g", 0.7788, 0, 0.5], ["Ge", "2d", "1/3", "2/3", 0.5]], "relaxed_in": "r²SCAN", "starting_structure": "a calculated one from the Alexandria database", "slab": {"atoms": 27, "thickness_A": 11.0, "surface_cell": {"a": 4.44, "b": 12.67, "gamma": 90.0}}}, "values": {"mean_surface_energy_J_per_m2": 0.97, "work_function_eV": [2.34, 4.1], "mean_tensile_surface_stress_averaged_over_directions_N_per_m": 0.8, "outer_atoms_move_out_from_slab_middle_A": [{"Al": -0.11}, {"Al": -0.3}]}, "ground_state": {"method": "r²SCAN", "program": "dft", "energy_above_hull_meV_per_atom": 51, "magnetic_order": "none"}, "notes_on_the_results": {"notes": ["The cut breaks 17.8 La–Al (3.43 to 3.48 Å), 7.1 Al–Ge (2.94 Å), 7.1 La–Ge (3.13 Å), 7.1 La–La (3.82 Å) and 1.8 La–Pd (3.02 Å) bonds per nm², for the two new faces together.", "Another cut of this face gives 1.0 J/m², as the mean of its two sides."]}, "run_times": {"this_property": ["The learned potential PET-OMat, first guess at the structure, which DFT may not use (9 atoms): 9 s on 4 vCPUs (Intel Xeon).", "The learned potential PET-OMat, screening and relaxations of candidate slabs, 3 runs (at most 112 atoms): from 24 s (1 face) to 3.2 min (11 faces) on 16 vCPUs (AMD EPYC), summing to 4.8 min.", "r²SCAN relaxation in a fixed cell, 4 runs (cell with vacuum): from 23 s (27 atoms, 25 k-points, 5 steps) to 89 s (54 atoms, 15 k-points, 7 steps) on 16 vCPUs, summing to 3.0 min.", "r²SCAN single point, 5 runs: from 16 s (27 atoms, 64 k-points, cell with vacuum) to 77 s (54 atoms, 35 k-points, cell with vacuum) on 16 vCPUs (AMD EPYC), summing to 3.6 min.", "r²SCAN single point, 3 runs (9 atoms): from 45 s (960 k-points) to 2.4 min (1,144 k-points) on 4 vCPUs (Intel Xeon), summing to 5.4 min.", "Together these used 3.4 vCPU-hours.", "These runs were for 4 cuts of its faces together."]}}